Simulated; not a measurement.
{"formula": "LiInZrBr6", "space_group": "P-31c", "property": "effective masses", "method": {"name": "r²SCAN+rVV10 without spin–orbit coupling or phonons, as the bare bands' conductivity masses, averaged over each edge's carriers at 300 K", "program": "The DFT code and BoltzTraP2 26.3.1", "known_error": "In our tests against HSE06 with spin–orbit coupling, r²SCAN's mean masses were 8% off for the electrons of 12 semiconductors and 13% off for the holes of nine, which were mostly too light."}, "notes": ["A carrier's mass is the harmonic mean over directions.", "The distance to the next band is the least at one k-point, among the states within 0.1 eV of the edge.", "Spin–orbit coupling on its heavy atoms can change the masses markedly.", "The remaining notes are on the crystal's structure and ground state.", "The gap of a halide in r²SCAN+rVV10 is typically 25 to 35% too narrow, by our tests."], "structure": {"cell": {"a": 6.94, "c": 13.577}, "sites": [["Li", "2c", "1/3", "2/3", 0.25], ["In", "2b", 0, 0, 0], ["Zr", "2d", "2/3", "1/3", 0.25], ["Br", "12i", 0.0082, 0.3777, 0.6368]], "relaxed_in": "r²SCAN+rVV10", "starting_structure": "a calculated one from the Alexandria database"}, "values": {"electron_mass_mₑ": 1.3, "electron_masses_by_direction_mₑ": {"in the ab plane": 1.5, "along c": 1.0}, "electron_density_of_states_mass_mₑ": 2.6, "effective_density_of_conduction_states_at_300_K_per_cm3": 1e+20, "conduction_bottom_at": "M", "distance_to_the_next_conduction_band_eV": 0.12, "hole_mass_mₑ": 0.67, "hole_masses_by_direction_mₑ": {"in the ab plane": 0.72, "along c": 0.59}, "hole_density_of_states_mass_mₑ": 0.65, "effective_density_of_valence_states_at_300_K_per_cm3": 1.3e+19, "valence_top_at": "Γ", "distance_to_the_next_valence_band_eV": 0.55}, "ground_state": {"method": "r²SCAN+rVV10", "program": "dft", "energy_above_hull_meV_per_atom": 36, "magnetic_order": "none"}, "run_times": {"this_property": ["r²SCAN+rVV10 single point with band energies, 6 runs (18 atoms, 32 k-points): from 4 s (bands at 17 k-points) to 45 s (bands at 320 k-points) on 16 vCPUs, summing to 2.4 min.", "BoltzTraP2, band interpolation and Boltzmann transport (18 atoms, 8 bands, 413 irreducible k-points): 9 s on 4 vCPUs (Intel Xeon).", "Together these used 38 vCPU-minutes."]}}